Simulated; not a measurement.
{"formula": "Co5RhIr6", "space_group": "Immm", "property": "magnetic ground state among collinear orders", "method": {"name": "r²SCAN", "program": "dft", "known_error": "On metals of V to Ni other than oxides and halides in our tests, it told rightly whether a magnet has a net moment or is an antiferromagnet in 82 of 96, made strong magnets' net moments 14% too large on average, and gave moments to 13 of 22 that have no magnetic order. Its competing phases and elements may have used any of our builds. Put on one zero, their energies agreed within 0.13 meV per atom in nine of ten, but about one magnetic run in fifty ended in another state."}, "notes": ["The moments are spins alone, and a site's is that within a sphere whose radius is about 0.4 of its atom's shortest bond.", "A label such as Co1 counts that element's sites, in the structure's order.", "The values with spin–orbit coupling rest on a further run, with no atom moved and the spins started along c. All the others leave it out.", "r²SCAN puts the magnetic metals Cr, Fe and Co too low in energy beside many of their compounds, so one that has been made can seem unstable, most of all where that element is among its competing phases.", "Plain r²SCAN's moments in the antiferromagnetic metals that we tested were about right where the measured ones are large, but 1 to 2 μB too high where those are about 2 μB or less. Plain r²SCAN also gives moments, small or large, to many metals that have no magnetic order."], "caution": "Some of these results are doubtful; see the notes after them.", "values": {"magnetic_order": "antiferromagnetic", "kind_of_order_is_decided_in_this_method": true, "net_moment_μB_per_formula_unit": 0.0, "site_moments_μB": {"Co1": [2.08, -2.08], "Co2": [2.14, -2.14], "Co3": [1.73, -1.73], "Rh": [0.34, -0.34]}, "with_spin_orbit": {"sizes_of_spin_moments_μB": {"Co": {"from": 1.72, "to": 2.1}, "Rh": 0.32}}, "without_it_on_the_same_k_points": {"sizes_of_spin_moments_μB": {"Co": {"from": 1.73, "to": 2.13}, "Rh": 0.34}}, "list_of_orders": [{"order": "the ground state's order (spins opposed in none of the Co2–Co3 pairs at 2.62 Å, none of the Co1–Co3 pairs at 2.68 Å and all of the Co2–Co3 pairs at 3.65 Å)", "energy_meV_per_magnetic_atom": -25}, {"order": "spins opposed in half of the Co2–Co3 pairs at 2.62 Å, half of the Co1–Co3 pairs at 2.68 Å and none of the Co2–Co3 pairs at 3.65 Å", "energy_meV_per_magnetic_atom": -19.8}, {"order": "spins opposed in half of the Co2–Co3 pairs at 2.62 Å, half of the Co1–Co3 pairs at 2.68 Å and half of the Co2–Co3 pairs at 3.65 Å", "energy_meV_per_magnetic_atom": -14.4}, {"order": "spins opposed in all of the Co2–Co3 pairs at 2.62 Å, all of the Co1–Co3 pairs at 2.68 Å and all of the Co2–Co3 pairs at 3.65 Å", "energy_meV_per_magnetic_atom": -4.8}, {"order": "parallel spins", "energy_meV_per_magnetic_atom": 0}]}, "structure": {"cell": {"a": 3.786, "b": 7.203, "c": 11.374}, "sites": [["Co", "2a", 0, 0, 0], ["Co", "4i", 0, 0, 0.3339], ["Co", "4j", 0.5, 0, 0.1699], ["Rh", "2d", 0.5, 0, 0.5], ["Ir", "4h", 0, 0.2587, 0.5], ["Ir", "8l", 0, 0.246, 0.1678]], "relaxed_in": "r²SCAN", "starting_structure": "a calculated one from the Alexandria database"}, "ground_state": {"method": "r²SCAN", "program": "dft", "energy_above_hull_meV_per_atom": 70}, "notes_on_the_results": {"notes": ["By their coarse meshes of k-points, the list's energies can be several meV off.", "Spins are parallel out to 2.71 Å, and opposed in all of the Co2–Co3 pairs at 3.60 Å and in none of the Co2–Co2 pairs at 3.78 Å. The spins form alternating (010) layers, 3.6 Å apart.", "This is the lowest state found from 28 collinear starts. The list's distances and energies, per Co, are from rougher runs with fewer k-points, on the structure relaxed from parallel spins. With the two compared states relaxed and with the full k-points, this state lies 29 meV per Co below parallel spins. The list leaves out further states, from −11.9 up.", "By our own fit to the orders' energies, the couplings compete. So a non-collinear order, which this search leaves out, may be lower."]}}